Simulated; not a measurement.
{"formula": "GeBrCl", "space_group": "P-1", "property": "spin–orbit splittings at the band edges", "method": {"name": "r²SCAN with spin–orbit coupling", "program": "dft", "known_error": "In our tests on 11 semiconductors with no atom heavier than tellurium, r²SCAN's split-off energies were typically 5% under the measured ones (in Carrier and Wei, arXiv:cond-mat/0403409), while its gaps are usually too narrow, and its spin splittings have had only one test against measurement (Sakano et al., arXiv:1205.3005)."}, "notes": ["The bands, and so the gap, were made self-consistent with spin–orbit coupling, with no atom moved.", "The crystal has an inversion, which with time reversal keeps every level twofold, so no band's spins are split.", "Coordinates of k are in the reciprocal axes of the conventional cell.", "The remaining notes are on the crystal's structure and ground state.", "In a crystal of molecules, the gap in r²SCAN+rVV10 was typically 35 to 45% narrower than by G₀W₀ in our tests."], "caution": "The crystal's structure or ground state is in some doubt; see the notes after the results.", "structure": {"cell": {"a": 4.365, "b": 6.739, "c": 6.396, "alpha": 76.73, "beta": 70.66, "gamma": 76.26}, "sites": [["Ge", "2i", 0.2363, 0.2262, 0.488], ["Br", "2i", 0.3116, 0.6002, 0.2607], ["Cl", "2i", -0.0393, 0.8447, 0.7741]], "relaxed_in": "r²SCAN+rVV10", "starting_structure": "a calculated one, made by putting other elements into a structure from the Materials Project or the Crystallography Open Database and relaxing it with the learned potential PET-OMat"}, "values": {"r²SCAN_gap_without_the_coupling_eV": 2.83, "r²SCAN_gap_with_the_coupling_eV": 2.8, "valence_top_at": "near k = (0.19, 0.19, 0)", "conduction_bottom_at": "near k = (0.04, −0.4, 0.4)", "valence_spin_splitting_meV": 0, "valence_spin_splitting_coefficient_α_eV_Å": 0, "conduction_spin_splitting_meV": 0, "conduction_spin_splitting_coefficient_α_eV_Å": 0}, "ground_state": {"method": "r²SCAN+rVV10", "program": "dft", "energy_above_hull_meV_per_atom": 25, "magnetic_order": "none"}, "notes_on_the_results": {"notes": ["Without the coupling, neither edge is a threefold level that lies clear of the other bands, so no split-off energy is given.", "The remaining notes are on the crystal's structure and ground state.", "The crystal's relaxation moved far from the starting structure.", "Another structure of this formula, one from our own calculations in space group Pnma, whose strongest bonds, judged by their lengths, form chains, lies 23 meV per atom below the crystal."]}, "run_times": {"this_property": ["r²SCAN single point, 2 runs (6 atoms): 7 s (60 k-points) and 15 s (270 k-points) on 4 vCPUs (Intel Xeon).", "r²SCAN single point with band energies (6 atoms, 60 k-points, bands at 218 k-points): 6 s on 16 vCPUs (Intel Xeon).", "r²SCAN single point with band energies, 2 runs (6 atoms, 60 k-points): 6 s (bands at 15 k-points) and 7 s (bands at 74 k-points) on 4 vCPUs (Intel Xeon).", "r²SCAN+SOC single point with band energies (6 atoms, 60 k-points, with a search for the band edges over many further k-points): 9 s on 16 vCPUs (Intel Xeon).", "Together these used 6.3 vCPU-minutes."]}}